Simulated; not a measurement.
{"formula": "PdTe2", "space_group": "P-3m1", "property": "relaxed structure and ground state", "method": {"name": "r²SCAN+rVV10", "program": "dft", "spin_orbit_shift_from": {"band gap": "r²SCAN+rVV10+SOC", "formation energy": "r²SCAN+rVV10+SOC"}, "in_general": "The crystal is relaxed with density functional theory in a plane-wave PAW code, using r²SCAN+rVV10, with spin. That is r²SCAN, a meta-GGA functional, with the nonlocal rVV10 term for dispersion forces. DFT starts from a learned potential's guess (PET-MAD or PET-OMat) where that lies near the starting structure, and from the starting structure too where the guess goes far. A few collinear magnetic orders are tried wherever a moment survives, and the relaxation keeps the starting symmetry unless such an order lowers it. All this is at 0 K, for perfectly ordered crystals, without zero-point energy, spin–orbit coupling or a Hubbard U."}, "structure": {"cell": {"a": 4.052, "c": 5.161}, "sites": [["Pd", "1a", 0, 0, 0], ["Te", "2d", "1/3", "2/3", 0.2658]], "relaxed_in": "r²SCAN+rVV10", "starting_structure": "a measured one from the Crystallography Open Database", "before_relaxation": {"space_group": "P-3m1", "cell": {"a": 4.024, "c": 5.113}, "sites": [["Pd", "1a", 0, 0, 0], ["Te", "2d", "1/3", "2/3", 0.2663]]}}, "values": {"volume_Å3_per_atom": 24.46, "density_g_per_cm3": 8.18, "formation_energy_eV_per_atom": -0.349, "cohesive_energy_eV_per_atom": 3.5, "band_gap_eV": 0.0, "formation_energy_with_spin_orbit_eV_per_atom": -0.344, "band_gap_with_spin_orbit_eV": 0.0, "magnetic_order": "none"}, "measured": ["Measured at 113 K: a = 4.024 Å and c = 5.113 Å (Pell et al., Acta Crystallographica C, 1996; COD 2004955). The relaxed volume is 2.4% larger. In the measured cell, the relaxed fractional coordinates put every atom within 0.01 Å of its measured place."], "notes_on_the_results": {"notes": ["Relaxed PdTe₂: space group P-3m1, 3 atoms in the primitive cell, 24.46 Å³ per atom, 8.18 g/cm³", "Neighbours: Pd has 6 Te at 2.71 Å [PdTe₆ octahedron, angles 83 to 97°]. Te has 3 Pd at 2.71 Å.", "The strongest bonds, judged by their lengths, form layers, and the shortest contact between those is Te–Te at 3.36 Å.", "Formation energy: −0.349 eV per atom, from fcc Pd (space group Fm-3m, ferromagnetic in r²SCAN+rVV10, unlike the real metal; the moments lower it by about 10 meV per atom) and trigonal Te (space group P3_121).", "Magnetism: no moments. No lower state came from starting with parallel or opposed spins.", "Band gap (r²SCAN+rVV10): none, so it is a metal. The density of states at the Fermi level, averaged over about 0.1 eV, is 0.47 per eV per atom.", "In r²SCAN+rVV10 it is a metal with spin–orbit coupling and without it. The coupling hardly changes the density of states at the Fermi level, though the value then rounds to 0.48.", "In r²SCAN+rVV10 the coupling raises the formation energy by 0.005 eV per atom, to −0.344."]}, "run_times": {"this_calculation": ["r²SCAN+rVV10 single point, 8 runs: from 5 s (3 atoms, 525 k-points, light settings) to 8 s (6 atoms, 243 k-points, spin-polarised, light settings) on 4 vCPUs (AMD EPYC), summing to 52 s.", "r²SCAN+rVV10 single point, 2 runs (6 atoms, 288 k-points, spin-polarised, light settings): 8 to 9 s each on 16 vCPUs (AMD EPYC).", "r²SCAN+rVV10 relaxation (3 atoms, 486 k-points, 6 steps): 8 s on 4 vCPUs (AMD EPYC).", "r²SCAN+rVV10 relaxation (3 atoms, 3,328 k-points, 5 steps): 14 s on 16 vCPUs (AMD EPYC).", "r²SCAN+rVV10 single point with band energies (3 atoms, 800 k-points, bands at 359 k-points): 10 s on 4 vCPUs (AMD EPYC).", "r²SCAN+rVV10 single point with density of states (3 atoms, 2,112 k-points): 12 s on 4 vCPUs (AMD EPYC).", "r²SCAN+rVV10+SOC single point with density of states (3 atoms, 2,112 k-points): 15 s on 16 vCPUs (AMD EPYC).", "Together these used 18 vCPU-minutes."]}}